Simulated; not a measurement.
{"formula": "NaLiBaSn", "space_group": "F-43m", "property": "orbital make-up of the electronic states", "method": {"name": "r²SCAN, with Löwdin's projections of the states", "program": "our DFT code", "known_error": "In our tests on 61 crystals, our DFT code and VASP agreed within 0.05 eV on a centre and 1 point on a share nine times in ten, but another choice of orbitals often changes a share by 10 to 60% of itself, and typically moves a centre by 0.1 eV, or by 0.3 for an early metal's d and 0.7 for a metal's p."}, "notes": ["Our DFT code projects the states on free atoms' orbitals, made orthogonal by Löwdin's method, and our own script averages over energy, so counts and shares are approximate.", "A shell's centre is the mean energy of the middle 80% of its filled states, over all its element's atoms, and its marks are the means around their 10% and 90% points. Its count includes its share of the bonds, so a formally empty shell has one too.", "Energies are from the Fermi level, and states are counted down to −17 eV. A shell may have gaps between its marks, so its centre is a mean and needn't be a level. Weight in a distant band can pull a mark far out, and the centre too.", "Densities of states are of both spins, and are converged to about 5%, except beside narrow peaks and in dips. Those at the Fermi level are averaged over about 0.1 eV, so beside a steep edge they take in its tail.", "The rest of the states lies in shells that aren't named, such as most elements' outer s, or in no orbital, as between the atoms. Most metals' empty p shells aren't projected on, so their neighbours' counts and shares take in part of that weight.", "The empty d shell of Ba is projected on for the shares, and not for the counts.", "The d shell of Ba is wide enough to take in part of the neighbours' states, so its weight at the Fermi level can be too high.", "These states are calculated without spin–orbit coupling, which would split Ba 5p and Sn 5p."], "values": {"filled_shells": {"Ba 5p": {"electrons_per_atom": 6.0, "centre_eV": -14.36, "lower_mark_eV": -14.4, "upper_mark_eV": -14.3}, "Sn 5s": {"electrons_per_atom": 1.7, "centre_eV": -6.69, "lower_mark_eV": -6.9, "upper_mark_eV": -5.9}, "Sn 5p": {"electrons_per_atom": 4.3, "centre_eV": -1.33, "lower_mark_eV": -2.3, "upper_mark_eV": -0.8}}, "states_at_the_fermi_level_per_eV_per_atom": 0.074, "mean_states_per_eV_per_atom_in_ranges_from_the_fermi_level": {"−1.5 to 0 eV": 0.64, "−0.3 to 0 eV": 0.06, "0 to 0.3 eV": 0.095, "0 to 1.5 eV": 0.29}, "shares_at_the_fermi_level_percent": {"Ba 5d": 56, "Sn 5p": 32, "the rest": 12}, "states_at_the_fermi_level_per_eV_per_atom_of_its_element": {"Ba 5d": 0.17, "Sn 5s": 0.0, "Sn 5p": 0.094}}, "structure": {"cell": {"a": 7.668}, "sites": [["Na", "4a", 0, 0, 0], ["Li", "4b", 0.5, 0.5, 0.5], ["Ba", "4c", 0.25, 0.25, 0.25], ["Sn", "4d", 0.75, 0.75, 0.75]], "relaxed_in": "r²SCAN", "starting_structure": "a calculated one from the Alexandria database"}, "ground_state": {"method": "r²SCAN", "program": "our DFT code", "energy_above_hull_meV_per_atom": 51, "magnetic_order": "none"}, "notes_on_the_results": {"notes": ["Within 1.5 eV of the Fermi level the density of states, per eV and atom and averaged over about 0.1 eV, is highest (1.70) at −1.10 eV. It stays above half of that from −1.38 to −0.88 eV. Within 1.5 eV of the Fermi level it is lowest (0.053) at −0.10 eV."]}, "run_times": {"this_property": ["Our DFT code, r²SCAN single point with density of states, 2 runs (4 atoms, 8×8×8 k-mesh, 15×15×15 k-mesh for the density of states): 24 to 27 s each on 4 vCPUs (Intel Xeon).", "Of these, the runs added for the analysis of the shells (methods run: r²SCAN) used 96 vCPU-seconds.", "Of these, the runs added for the analysis of the Fermi level (methods run: r²SCAN) used 1.8 vCPU-minutes.", "A calculation may also rest on runs that weren't added for it."]}}